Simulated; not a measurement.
{"formula": "HfRh2", "space_group": "Cmmm", "property": "electric field gradients and quadrupole couplings", "method": {"name": "r²SCAN", "program": "dft", "known_error": "In our tests on 74 crystals, 83 quadrupole couplings of various elements lay typically 10% from the measured ones, and within 25% four times in five, though small ones can be far off."}, "notes": ["The gradients are for atoms at rest. Vzz is the tensor's principal value of largest size. A coupling is the size of eQVzz/h, for the isotope's tabulated quadrupole moment Q (Stone, IAEA, INDC(NDS)-0833, 2021). A site's number counts its element's sites in the structure's order.", "Spin–orbit coupling is left out, which can move the gradients at and beside Hf. In our tests it moved some heavy elements' by next to nothing, and Bi's in Bi₂Se₃ by over half."], "caution": "Some of these results are doubtful; see the notes after them.", "values": {"sites": {"Hf": {"Vzz_1e21_V_per_m2": 3.58, "asymmetry": 0.71, "Vzz_axis": "along a", "isotope": "177Hf", "quadrupole_coupling_size_MHz": 292, "highest_NQR_line_MHz": 59.2}, "Rh1": {"Vzz_1e21_V_per_m2": -3.67, "asymmetry": 0.4}, "Rh2": {"Vzz_1e21_V_per_m2": -7.41, "asymmetry": 0.02}, "Rh3": {"Vzz_1e21_V_per_m2": -4.78, "asymmetry": 0.32}}}, "structure": {"cell": {"a": 3.972, "b": 12.398, "c": 3.828}, "sites": [["Hf", "4i", 0, 0.3497, 0], ["Rh", "2a", 0, 0, 0], ["Rh", "2c", 0.5, 0, 0.5], ["Rh", "4j", 0, 0.1659, 0.5]], "relaxed_in": "r²SCAN", "starting_structure": "a calculated one from the Alexandria database"}, "ground_state": {"method": "r²SCAN", "program": "dft", "energy_above_hull_meV_per_atom": 6, "magnetic_order": "none"}, "notes_on_the_results": {"notes": ["At Rh1, Rh2 and Rh3, a coarser mesh of k-points may change the gradient by up to a quarter, or by 0.04 × 10²¹ V/m² where it is small."]}, "run_times": {"this_property": ["r²SCAN single point with electric field gradients (6 atoms, 4,200 k-points): 23 s on 16 vCPUs (AMD EPYC).", "r²SCAN single point with electric field gradients (6 atoms, 1,944 k-points): 55 s on 4 vCPUs (AMD EPYC).", "Together these used 9.8 vCPU-minutes."]}}